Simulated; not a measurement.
{"formula": "MgPd2Au", "space_group": "P4/mmm", "property": "Bader charges", "method": {"name": "r²SCAN, with Bader's analysis of the density", "program": "our DFT code", "known_error": "In our tests on over 100 crystals, our DFT code's and VASP's mean charges of an element differed by 0.01 e in the median, and by about 0.3 e at most, in perchlorates, where our DFT code's match a calculation with all the electrons."}, "notes": ["A Bader charge is not an oxidation state: in a salt it's usually smaller, and in an alloy it also counts how the atoms share the space.", "Our own script averages the atoms' charges, and gives any maximum of the density on a bond between two like atoms of a non-metal or metalloid to those atoms.", "Electrons between the atoms, as in an electride, count as an atom's unless the density has a maximum there.", "The values leave out spin–orbit coupling."], "values": {"mean_charges_e": {"Mg": 1.63, "Pd": -0.49, "Au": -0.65}, "mean_basin_volumes_Å3": {"Mg": 5.5, "Pd": 18.6, "Au": 20.6}}, "structure": {"cell": {"a": 4.065, "c": 3.828}, "sites": [["Mg", "1a", 0, 0, 0], ["Pd", "2e", 0, 0.5, 0.5], ["Au", "1c", 0.5, 0.5, 0]], "relaxed_in": "r²SCAN", "starting_structure": "a calculated one from the Alexandria database"}, "ground_state": {"method": "r²SCAN", "program": "our DFT code", "energy_above_hull_meV_per_atom": 0, "magnetic_order": "none"}, "run_times": {"this_property": ["Our DFT code, r²SCAN single point with Bader charges (4 atoms, 3,072 k-points): 17 s on 4 vCPUs (AMD EPYC)."]}}